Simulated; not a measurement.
{"property": "energy of a planar fault", "host": "Cd", "host_structure": "hcp", "fault": "inclusion of four cubically stacked layers on (0 0 0 1)", "series": ["The inclusion of four cubically stacked layers on (0 0 0 1) in hcp crystals", "Planar faults in hcp Cd"], "definition": "The energy is the excess over the perfect crystal, for each unit of the fault's area. The energy is the whole inclusion's, with both its faces.", "method": "r²SCAN, with plane waves and PAW, in a periodic cell of 10 atoms with no vacuum, and one fault in its 29 Å. The stacking defines the structure, so none was searched for. The atoms and the cell relaxed along the normal, keeping the threefold symmetry. The plane waves faded out smoothly about a cutoff of 390 eV, with Gaussian smearing of 0.2 eV, and energies are taken to zero width. The k-mesh was 37×37×4 (generalised), shifted off Γ. The DFT code's search for lower electronic states ran on each final structure, and included magnetic ones. PBEsol, RPBE and LDA repeated it as single points on r²SCAN's structures, at 300, 300 and 300 eV. The structures were scaled by 0.988 for PBEsol, 1.035 for RPBE and 0.973 for LDA, which brings the pure host to that functional's own volume. There is no spin–orbit coupling, and no vibration or temperature. Neighbours are listed out to 3.61 Å, or to 1.22 times the nearest one's distance if that is more.", "known_errors": "Against measured intrinsic faults in eight fcc metals, three of them from compilations, the median error was 7% (11 mJ/m²) in r²SCAN, 9% in PBEsol and 21% in RPBE. Other stackings weren't checked, nor any hcp metal but Co. Cells half as long again moved 14 faults' energies by 1.2 mJ/m² (0.5%) on average, and at most by 9 (2.5%). A metal's expansion is an estimate, corrected by its leftover stress and a guessed stiffness, and can differ by 0.05 Å from its relaxed structure's.", "fault_energy_mJ_per_m2": {"r2SCAN": 120, "PBEsol": 134, "RPBE": 46.0, "LDA": 146}, "agreement": "The methods agree on the sign. They span 100, or 90% of their mean size.", "at_the_fault_r2SCAN": {"energy_for_each_cell_of_the_plane_meV": 57.1, "area_of_that_cell_ang2": 7.6, "expansion_along_the_normal_ang": 0.16, "before_relaxing_mJ_per_m2": 125, "layers_by_cubic_or_hexagonal_stacking": "hhhcccchhh", "nearest_inequivalent_atoms": [{"element": "Cd", "height_ang": -4.43, "stacking": "cubic", "neighbours_ang": "6 Cd at 2.962, 3 Cd at 3.390, 3 Cd at 3.411", "bader_charge_e": 0.0}, {"element": "Cd", "height_ang": -1.48, "stacking": "cubic", "neighbours_ang": "6 Cd at 2.962, 6 Cd at 3.411", "bader_charge_e": 0.0}]}, "perfect_crystal_r2SCAN": {"space_group": "P6_3/mmc (194)", "unstrained_cell_to_which_the_indices_refer": {"a_ang": 2.962, "b_ang": 2.962, "c_ang": 5.816, "alpha": 90.0, "beta": 90.0, "gamma": 120.0}, "bulk_modulus_at_fixed_shape_and_sites_GPa": 57, "atoms": [{"element": "Cd", "neighbours_ang": "6 Cd at 2.962, 6 Cd at 3.373", "bader_charge_e": 0.0}]}, "structure_r2SCAN": {"space_group": "R-3m (166)", "cell_ang": [[2.962, 0.0, 0.0], [1.481, 2.565, 0.0], [-1.481, 0.855, 29.237]], "atoms_ang": ["Cd 0.000 0.000 -0.079", "Cd 1.481 0.855 2.828", "Cd 1.481 2.565 5.732", "Cd 1.481 0.855 8.659", "Cd 2.962 1.710 11.610", "Cd 1.481 2.565 14.561", "Cd 1.481 0.855 17.512", "Cd 0.000 1.710 20.439", "Cd 1.481 0.855 23.343", "Cd 0.000 1.710 26.250"]}, "run_times": ["r²SCAN relaxation of the perfect crystal, in the DFT code (2 atoms): 18 s on 8 vCPUs (AMD EPYC).", "r²SCAN relaxation of a fault, with single points of it and of the perfect crystal, in the DFT code (10 atoms): 305 s on 16 vCPUs (Intel Xeon 6975P-C).", "PBEsol search for the perfect crystal's volume, in the DFT code (2 atoms): 16 s on 8 vCPUs (Intel Xeon).", "PBEsol single points on r²SCAN's structures, in the DFT code (10 atoms): 67 s on 16 vCPUs (Intel Xeon 6975P-C).", "RPBE search for the perfect crystal's volume, in the DFT code (2 atoms): 25 s on 8 vCPUs (Intel Xeon).", "RPBE single points on r²SCAN's structures, in the DFT code (10 atoms): 89 s on 16 vCPUs (Intel Xeon 6975P-C).", "LDA search for the perfect crystal's volume, in the DFT code (2 atoms): 17 s on 8 vCPUs (Intel Xeon).", "LDA single points on r²SCAN's structures, in the DFT code (10 atoms): 69 s on 16 vCPUs (AMD EPYC 9755)."]}